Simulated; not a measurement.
{"formula": "CsK2In3F12", "space_group": "R-3m", "property": "effective masses", "method": {"name": "r²SCAN without spin–orbit coupling or phonons, as the bare bands' conductivity masses, averaged over each edge's carriers at 300 K", "program": "The DFT code and BoltzTraP2 26.3.1", "known_error": "We have no test on bands as narrow as its holes', whose masses depend strongly on the functional, and whose real carriers often hop as small polarons, while in our tests the electrons' masses of 12 semiconductors were 8% off HSE06's."}, "notes": ["A carrier's mass is the harmonic mean over directions.", "The distance to the next band is the least at one k-point, among the states within 0.1 eV of the edge.", "Spin–orbit coupling on its heavy atoms can change the masses markedly.", "Coordinates of k are in the reciprocal axes of the conventional cell.", "The remaining notes are on the crystal's structure and ground state.", "The gap of a halide in r²SCAN is typically 25 to 35% too narrow, by our tests."], "structure": {"cell": {"a": 7.98, "c": 19.029}, "sites": [["Cs", "3a", 0, 0, 0], ["K", "6c", 0, 0, 0.3615], ["In", "9d", 0.5, 0, 0.5], ["F", "18h", 0.1264, 0.8736, 0.1452], ["F", "18h", 0.1347, 0.8653, 0.73]], "relaxed_in": "r²SCAN", "starting_structure": "a calculated one from the Alexandria database"}, "values": {"electron_mass_mₑ": 0.65, "electron_masses_by_direction_mₑ": {"in the ab plane": 0.61, "along c": 0.75}, "electron_density_of_states_mass_mₑ": 0.64, "effective_density_of_conduction_states_at_300_K_per_cm3": 1.3e+19, "conduction_bottom_at": "Γ", "distance_to_the_next_conduction_band_eV": 2.8, "hole_mass_mₑ": 11, "hole_masses_by_direction_mₑ": {"in the ab plane": 12, "along c": 9.1}, "hole_density_of_states_mass_mₑ": 16, "effective_density_of_valence_states_at_300_K_per_cm3": 1.6e+21, "valence_top_at": "zone-boundary point k = (0, 0.5, 1)", "distance_to_the_next_valence_band_eV": 0.0}, "ground_state": {"method": "r²SCAN", "program": "dft", "energy_above_hull_meV_per_atom": 51, "magnetic_order": "none"}, "run_times": {"this_property": ["r²SCAN single point with band energies (18 atoms, 3×3×3 k-mesh, bands at 28 k-points): 17 s on 4 vCPUs (Intel Xeon).", "r²SCAN single point with band energies, 4 runs (18 atoms, 3×3×3 k-mesh): from 9 s (bands at 172 k-points) to 20 s (bands at 320 k-points) on 16 vCPUs (Intel Xeon), summing to 58 s.", "BoltzTraP2, band interpolation and Boltzmann transport (18 atoms, 12 bands, 201 irreducible k-points): 6 s on 4 vCPUs (Intel Xeon).", "Together these used 17 vCPU-minutes."]}}